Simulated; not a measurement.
{"formula": "V3Au", "space_group": "Pm-3n", "property": "electric field gradients and quadrupole couplings", "method": {"name": "r²SCAN", "program": "dft", "known_error": "In our tests on 74 crystals, none a known magnet or with a U, 83 quadrupole couplings lay typically 10% from the measured ones, but small ones can be far off, and in four salts with nearly degenerate d orbitals Fe's Mössbauer splittings were mostly 1.6 to 3 times too large."}, "notes": ["The gradients are for atoms at rest. Vzz is the tensor's principal value of largest size. A coupling is the size of eQVzz/h, for the isotope's tabulated quadrupole moment Q (Stone, IAEA, INDC(NDS)-0833, 2021).", "Spin–orbit coupling is left out, which can move the gradients at and beside Au. In our tests it moved some heavy elements' by next to nothing, and Bi's in Bi₂Se₃ by over half.", "The gradients are those of the magnetic state, whose order, uneven filling of the orbitals or slight distortion can give a site a gradient or an asymmetry that the structure's symmetry forbids. Where it makes a site's atoms differ, the largest is given. An NQR line leaves out the hyperfine field of that order, which would split it.", "The remaining notes are on the crystal's structure and ground state.", "r²SCAN can give a metal moments that are too large, or that the real one lacks, and can choose the wrong order."], "caution": "The crystal's structure or ground state is in some doubt; see the notes after the results.", "structure": {"cell": {"a": 4.884}, "sites": [["V", "6c", 0.25, 0, 0.5], ["Au", "2a", 0, 0, 0]], "relaxed_in": "r²SCAN", "starting_structure": "a calculated one from the Materials Project"}, "values": {"sites": {"V": {"Vzz_1e21_V_per_m2": -0.24, "asymmetry": 0.59, "Vzz_axis": "at 26° to its shortest bond (to V)", "isotope": "51V", "quadrupole_coupling_size_MHz": 0.306, "highest_NQR_line_MHz": 0.063}, "Au": {"Vzz_1e21_V_per_m2": null}}}, "ground_state": {"method": "r²SCAN", "program": "dft", "energy_above_hull_meV_per_atom": 0, "magnetic_order": "antiferromagnetic"}, "notes_on_the_results": {"notes": ["In 10²¹ V/m², Vzz comes out as +1.03 (asymmetry 0.00) at Au. That isn't given as a value, since this run lacks the harder PAW data that we use for that element.", "By Löwdin's projections, V's d orbitals hold 3.99 electrons, and dxy + dx²−y² − (dxz + dyz)/2 − dz² is −0.24, with z along the axis of Vzz. These counts move charge from anions to cations, so they compare only between sites with like neighbours, and to about 0.03 electron. A positive imbalance makes Vzz more positive, but uneven p orbitals, which aren't counted, often outweigh it.", "The remaining notes are on the crystal's structure and ground state.", "In its magnetic order, a distortion strains the crystal by up to 0.6%, which is averaged out in the structure that is given."]}, "run_times": {"this_property": ["r²SCAN single point with electric field gradients, 2 runs (8 atoms, spin-polarised): 1.7 min (2,048 k-points) and 2.4 min (3,456 k-points) on 16 vCPUs (Intel Xeon).", "r²SCAN single point (8 atoms, 686 k-points, spin-polarised): 59 s on 4 vCPUs (AMD EPYC).", "Together these used 69 vCPU-minutes."]}}